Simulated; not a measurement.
{"material": "amorphous Hf₀.₇Ga₀.₃O₁.₈₅ on InGaP₂", "family": "amorphous insulators on silicon, germanium and other cubic channels", "design": {"channel": "InGaP2", "host": "Hf", "guest": "Ga", "share": 0.3, "nitrogen": 0}, "what": "one periodic stack of amorphous Hf₀.₇Ga₀.₃O₁.₈₅ and InGaP₂(001), with two interfaces", "formula": "Ga38Hf33In24O99P40", "method": "A stack is periodic, with two abrupt interfaces on InGaP₂(001), and has no native oxide, interlayer, hydrogen or fixed charge. Both of the channel's faces end in Ga and In. The insulator has just enough extra anions to take the electrons of the faces' cut bonds. The channel is an unstrained, ordered cell of eight atoms, and not a random alloy. The insulator was melted and quenched between the faces by the learned potential PET-MAD, with every mass set to 25 u, under restraints that keep the channel whole, its back bonds free of anions, the anions apart and the film unpolarised. Then r²SCAN relaxed it for up to about eight steps at one k-point, with the channel's inner planes held, and lined up the two sides by the potentials at their atoms. The insulator's edges are medians over 6 cells of the glass alone, which PET-MAD quenched and r²SCAN relaxed. They are from PBE0 with 1/ε∞ of exact exchange, in one snapshot of PET-MAD's zero-point and 300 K vibrations. The channel's edges are HSE06's at r²SCAN's lattice, with the valence edge raised as spin–orbit coupling raises r²SCAN's. The code is our DFT code, but for the channel's lattice and spin–orbit shift and the glass's ε∞, which are VASP's.", "check_against_measurements": {"summary": "This method failed its check, against internal photoemission from one group on 12 channels and photoemission from seven groups on silicon. Between channels, a change in the insulator's conduction edge over the channel's valence edge was 0.68 eV off (root mean square), where 0.5 was allowed and predicting no change gives 0.70. A change of insulator was 0.69 eV off for electrons, against 0.64, and 0.87 for holes, against 0.92. Without silica, both were about twice as far off as predicting no change. Against internal photoemission, the conduction edges of insulators other than silica lay 0.5 eV too low on silicon, on average, and 0.5 eV too high on germanium. Barriers for holes were 0.7 eV too high on average, and Al₂O₃'s and HfO₂'s on silicon 0.9 to 2.3 eV too high. Nine of the alloy channels weren't compared, SiGe among them. The channel's gap, which the barrier for electrons subtracts, is unchecked, as are the density, the permittivity and the bonds.", "properties": {}}, "caveats": ["The potential feels no long-range field, and it sets where the ions near the interface end up, and so the interface's dipole. Melting eight pairs again in r²SCAN moved their mean barriers by up to 0.7 eV, and the standard errors leave that out.", "A stack has a gap if r²SCAN gives it over 0.3 eV at its one k-point. The others are averaged in, and the mean is unsound if they are the majority.", "By our own rule, a cell is partly crystallised if its cations' strongest Bragg peak is over half a perfect crystal's. Glassy ones have 0.15 to 0.4 of it, and some lie between.", "The hybrid's gaps of these glasses can miss those of real films by about 2 eV either way. Silica's is 9.9 eV against a measured 8.9 (Afanas'ev and Stesmans, 2000)."], "this_stack": {"electron_barrier_ev": 1.633, "hole_barrier_ev": 2.593, "r2scan_gap_at_one_k_point_ev": 1.845}, "mean_of_all_stacks": {"electron_barrier_ev": 1.644, "hole_barrier_ev": 2.582, "percent_with_a_gap": 100.0}, "partly_crystallised": false, "strongest_bragg_peak_of_the_cations": 0.179, "mean_atom_of_the_channel_faces": {"bonds_to_insulator_anions": 2.5, "bonds_to_insulator_cations": 0.25, "bonds_along_the_face": 0.0, "share_with_under_four_bonds": 0.062}, "largest_force_left_ev_angstrom": 0.054, "quench_ps": 13.8, "structure_from_learned_potential": {"lattice_angstrom": [[11.355, 0.0, 0.0], [0.0, 11.355, 0.0], [0.0, 0.0, 31.373]], "sites_fractional": [["Ga", 0.9782, 0.9639, 0.4488], ["In", 0.3222, 0.2462, 0.4652], ["Ga", 0.0488, 0.5214, 0.4415], ["In", 0.2621, 0.7396, 0.4543], ["Ga", 0.4707, 0.9718, 0.4617], ["In", 0.7568, 0.2305, 0.4752], ["Ga", 0.4988, 0.4955, 0.4421], ["In", 0.73, 0.72, 0.4501], ["P", 0.134, 0.3552, 0.4132], ["P", 0.3926, 0.1182, 0.4057], ["P", 0.114, 0.8587, 0.4066], ["P", 0.3797, 0.6216, 0.4015], ["P", 0.6271, 0.3564, 0.4112], ["P", 0.8839, 0.1285, 0.4145], ["P", 0.6028, 0.8669, 0.4092], ["P", 0.8888, 0.6166, 0.4081], ["Ga", 0.0007, 0.2496, 0.3655], ["In", 0.2453, 0.9983, 0.3634], ["Ga", 0.9981, 0.7477, 0.3605], ["In", 0.2428, 0.491, 0.361], ["Ga", 0.5036, 0.2481, 0.3625], ["In", 0.7458, 0.0003, 0.3663], ["Ga", 0.4974, 0.7495, 0.3605], ["In", 0.7469, 0.4898, 0.3629], ["P", 0.1144, 0.125, 0.3167], ["P", 0.3856, 0.375, 0.3167], ["P", 0.1144, 0.625, 0.3167], ["P", 0.3856, 0.875, 0.3167], ["P", 0.6144, 0.125, 0.3167], ["P", 0.8856, 0.375, 0.3167], ["P", 0.6144, 0.625, 0.3167], ["P", 0.8856, 0.875, 0.3167], ["Ga", 0.0, 0.0, 0.2714], ["In", 0.25, 0.25, 0.2714], ["Ga", 0.0, 0.5, 0.2714], ["In", 0.25, 0.75, 0.2714], ["Ga", 0.5, 0.0, 0.2714], ["In", 0.75, 0.25, 0.2714], ["Ga", 0.5, 0.5, 0.2714], ["In", 0.75, 0.75, 0.2714], ["P", 0.1144, 0.375, 0.2262], ["P", 0.3856, 0.125, 0.2262], ["P", 0.1144, 0.875, 0.2262], ["P", 0.3856, 0.625, 0.2262], ["P", 0.6144, 0.375, 0.2262], ["P", 0.8856, 0.125, 0.2262], ["P", 0.6144, 0.875, 0.2262], ["P", 0.8856, 0.625, 0.2262], ["Ga", 0.0, 0.25, 0.181], ["In", 0.25, 0.0, 0.181], ["Ga", 0.0, 0.75, 0.181], ["In", 0.25, 0.5, 0.181], ["Ga", 0.5, 0.25, 0.181], ["In", 0.75, 0.0, 0.181], ["Ga", 0.5, 0.75, 0.181], ["In", 0.75, 0.5, 0.181], ["P", 0.1144, 0.125, 0.1357], ["P", 0.3856, 0.375, 0.1357], ["P", 0.1144, 0.625, 0.1357], ["P", 0.3856, 0.875, 0.1357], ["P", 0.6144, 0.125, 0.1357], ["P", 0.8856, 0.375, 0.1357], ["P", 0.6144, 0.625, 0.1357], ["P", 0.8856, 0.875, 0.1357], ["Ga", 0.9995, 0.9973, 0.0903], ["In", 0.2498, 0.2528, 0.092], ["Ga", 0.9991, 0.5055, 0.0895], ["In", 0.2478, 0.7519, 0.0876], ["Ga", 0.5054, 0.9925, 0.0925], ["In", 0.7505, 0.2499, 0.0906], ["Ga", 0.5013, 0.4962, 0.0919], ["In", 0.7588, 0.7469, 0.0878], ["P", 0.1305, 0.3947, 0.0488], ["P", 0.3806, 0.1134, 0.0514], ["P", 0.107, 0.8792, 0.0391], ["P", 0.3867, 0.6147, 0.0475], ["P", 0.6128, 0.3709, 0.0446], ["P", 0.8896, 0.1268, 0.0452], ["P", 0.6293, 0.8872, 0.0456], ["P", 0.8924, 0.625, 0.0365], ["Ga", 0.0177, 0.2603, 0.0116], ["In", 0.2247, 0.0352, 0.0012], ["Ga", 0.0184, 0.7449, 0.9868], ["In", 0.2697, 0.4938, 0.991], ["Ga", 0.4871, 0.2406, 0.0073], ["In", 0.7503, 0.0374, 0.9916], ["Ga", 0.525, 0.7313, 0.0123], ["In", 0.7395, 0.4962, 0.996], ["O", 0.1795, 0.1488, 0.8076], ["O", 0.3653, 0.3213, 0.9796], ["O", 0.4236, 0.8219, 0.9758], ["O", 0.9664, 0.8675, 0.8444], ["O", 0.9237, 0.5577, 0.9133], ["Hf", 0.3124, 0.0061, 0.8789], ["O", 0.0683, 0.9627, 0.4999], ["O", 0.9812, 0.1172, 0.6683], ["O", 0.9821, 0.6922, 0.5428], ["O", 0.3396, 0.0779, 0.7306], ["O", 0.8399, 0.8864, 0.4662], ["Hf", 0.0689, 0.2583, 0.5518], ["O", 0.2965, 0.8323, 0.9024], ["Hf", 0.3363, 0.4621, 0.6281], ["O", 0.7204, 0.3883, 0.6461], ["O", 0.1901, 0.8561, 0.5626], ["Hf", 0.7022, 0.6449, 0.8337], ["O", 0.6815, 0.0872, 0.5099], ["O", 0.5478, 0.4087, 0.606], ["Hf", 0.9662, 0.7061, 0.8773], ["O", 0.8523, 0.0426, 0.933], ["O", 0.3367, 0.4519, 0.5627], ["O", 0.2179, 0.9139, 0.8338], ["Hf", 0.5757, 0.2547, 0.6441], ["Ga", 0.3713, 0.7141, 0.7652], ["O", 0.9886, 0.3591, 0.8202], ["Hf", 0.6354, 0.3552, 0.7783], ["O", 0.6115, 0.7561, 0.6484], ["O", 0.167, 0.6761, 0.9731], ["O", 0.6151, 0.6324, 0.9767], ["O", 0.2089, 0.4546, 0.6712], ["O", 0.6121, 0.4235, 0.9317], ["O", 0.8973, 0.2615, 0.5243], ["Hf", 0.3193, 0.1657, 0.6129], ["O", 0.7562, 0.0015, 0.8582], ["Ga", 0.8092, 0.4428, 0.6906], ["O", 0.293, 0.3289, 0.7733], ["Ga", 0.0746, 0.0186, 0.6304], ["O", 0.1841, 0.2924, 0.6075], ["O", 0.7959, 0.0212, 0.7494], ["O", 0.4052, 0.1053, 0.8331], ["Ga", 0.8303, 0.6408, 0.5514], ["Hf", 0.0571, 0.288, 0.6583], ["O", 0.6662, 0.3375, 0.5227], ["O", 0.1157, 0.081, 0.5756], ["O", 0.136, 0.1847, 0.9781], ["O", 0.9611, 0.0973, 0.8365], ["O", 0.1053, 0.4227, 0.5363], ["Hf", 0.5086, 0.4028, 0.5427], ["Ga", 0.8376, 0.1351, 0.8842], ["O", 0.1432, 0.6047, 0.4777], ["Hf", 0.2472, 0.9453, 0.7038], ["O", 0.1062, 0.033, 0.744], ["O", 0.7314, 0.7504, 0.7782], ["Hf", 0.0094, 0.8629, 0.5496], ["Hf", 0.9113, 0.4779, 0.7887], ["O", 0.8879, 0.6158, 0.8281], ["O", 0.5652, 0.8913, 0.5091], ["O", 0.3386, 0.0529, 0.9464], ["Hf", 0.5068, 0.9703, 0.9523], ["O", 0.3465, 0.6677, 0.5138], ["O", 0.719, 0.4773, 0.8142], ["O", 0.2187, 0.0803, 0.6537], ["O", 0.4536, 0.2394, 0.5645], ["O", 0.1311, 0.2765, 0.7184], ["Ga", 0.5704, 0.3225, 0.8896], ["O", 0.5779, 0.1217, 0.9775], ["O", 0.7761, 0.7787, 0.8681], ["Hf", 0.786, 0.8664, 0.6155], ["O", 0.5148, 0.3574, 0.8319], ["Hf", 0.0722, 0.9782, 0.8068], ["Hf", 0.6478, 0.5604, 0.6229], ["Ga", 0.222, 0.1726, 0.7496], ["Ga", 0.2557, 0.7543, 0.8504], ["Ga", 0.5383, 0.5704, 0.9282], ["O", 0.5621, 0.5821, 0.5639], ["O", 0.5413, 0.4183, 0.734], ["O", 0.7982, 0.3914, 0.7465], ["Ga", 0.3043, 0.7313, 0.9474], ["O", 0.3947, 0.298, 0.6493], ["O", 0.327, 0.5655, 0.741], ["O", 0.1851, 0.1219, 0.8923], ["O", 0.1292, 0.6719, 0.866], ["O", 0.3808, 0.7046, 0.8218], ["O", 0.9518, 0.2801, 0.6023], ["Ga", 0.4722, 0.5486, 0.7145], ["O", 0.5682, 0.6145, 0.4736], ["O", 0.6364, 0.1954, 0.6996], ["O", 0.4185, 0.258, 0.8976], ["O", 0.5841, 0.6242, 0.8767], ["O", 0.449, 0.7941, 0.5838], ["O", 0.9371, 0.7959, 0.9368], ["O", 0.7877, 0.4968, 0.5754], ["Ga", 0.732, 0.9275, 0.5085], ["Hf", 0.3543, 0.2765, 0.8305], ["Hf", 0.0743, 0.233, 0.849], ["O", 0.8151, 0.8664, 0.6819], ["O", 0.4314, 0.0943, 0.5003], ["O", 0.7796, 0.6985, 0.604], ["Hf", 0.5169, 0.7163, 0.5271], ["O", 0.3771, 0.5855, 0.941], ["O", 0.3238, 0.9024, 0.4791], ["Hf", 0.211, 0.5611, 0.5395], ["O", 0.6719, 0.9035, 0.9484], ["O", 0.0854, 0.9009, 0.6781], ["O", 0.4671, 0.5572, 0.6563], ["O", 0.6353, 0.9507, 0.5954], ["Hf", 0.793, 0.3196, 0.5743], ["O", 0.6753, 0.1941, 0.5942], ["O", 0.9446, 0.2621, 0.8969], ["O", 0.4986, 0.9801, 0.8897], ["O", 0.3321, 0.8594, 0.6519], ["O", 0.6787, 0.2031, 0.8765], ["O", 0.7239, 0.7225, 0.5174], ["O", 0.202, 0.1841, 0.5109], ["O", 0.6189, 0.9525, 0.7957], ["O", 0.3644, 0.0248, 0.5733], ["O", 0.8341, 0.9132, 0.5532], ["Hf", 0.2466, 0.0104, 0.5253], ["Hf", 0.5883, 0.0694, 0.8408], ["Hf", 0.9504, 0.9727, 0.7102], ["O", 0.2197, 0.3321, 0.8676], ["Hf", 0.1943, 0.4453, 0.7345], ["O", 0.9577, 0.8852, 0.7673], ["Hf", 0.5043, 0.9006, 0.6369], ["O", 0.9601, 0.4161, 0.6768], ["O", 0.4876, 0.0912, 0.6338], ["O", 0.5754, 0.921, 0.7008], ["O", 0.2754, 0.8226, 0.7445], ["O", 0.2393, 0.6256, 0.5999], ["Ga", 0.2923, 0.7801, 0.6001], ["Hf", 0.6294, 0.0582, 0.7378], ["O", 0.6103, 0.1799, 0.7876], ["Hf", 0.8071, 0.8974, 0.805], ["Hf", 0.5453, 0.0874, 0.5556], ["Ga", 0.8019, 0.8922, 0.9121], ["O", 0.727, 0.5923, 0.688], ["O", 0.9071, 0.364, 0.9818], ["O", 0.4212, 0.3963, 0.483], ["O", 0.9677, 0.9024, 0.6109], ["Hf", 0.9862, 0.4085, 0.9293], ["O", 0.5223, 0.6917, 0.7373], ["O", 0.1574, 0.404, 0.9438], ["Hf", 0.6743, 0.7577, 0.7095], ["Hf", 0.2615, 0.2562, 0.9308], ["O", 0.0525, 0.5222, 0.7565]]}, "structure_after_r2scan": {"lattice_angstrom": [[11.355, 0.0, 0.0], [0.0, 11.355, 0.0], [0.0, 0.0, 31.373]], "sites_fractional": [["Ga", 0.9742, 0.9649, 0.4475], ["In", 0.3212, 0.2486, 0.4651], ["Ga", 0.0473, 0.5201, 0.4428], ["In", 0.2588, 0.7437, 0.4541], ["Ga", 0.4677, 0.9777, 0.4602], ["In", 0.7525, 0.2365, 0.4733], ["Ga", 0.4958, 0.4993, 0.4417], ["In", 0.7278, 0.7218, 0.45], ["P", 0.1318, 0.3544, 0.4137], ["P", 0.3906, 0.1205, 0.405], ["P", 0.1111, 0.8589, 0.406], ["P", 0.377, 0.6247, 0.4012], ["P", 0.624, 0.358, 0.4112], ["P", 0.8825, 0.131, 0.4137], ["P", 0.6003, 0.8666, 0.4085], ["P", 0.8881, 0.6168, 0.4086], ["Ga", 0.0002, 0.2496, 0.365], ["In", 0.2445, 0.9974, 0.3633], ["Ga", 0.9967, 0.7462, 0.3604], ["In", 0.2413, 0.4902, 0.3615], ["Ga", 0.5029, 0.2486, 0.3621], ["In", 0.7456, 0.9997, 0.3665], ["Ga", 0.4969, 0.7488, 0.3599], ["In", 0.7468, 0.4903, 0.3632], ["P", 0.1144, 0.125, 0.3167], ["P", 0.3856, 0.375, 0.3167], ["P", 0.1144, 0.625, 0.3167], ["P", 0.3856, 0.875, 0.3167], ["P", 0.6144, 0.125, 0.3167], ["P", 0.8856, 0.375, 0.3167], ["P", 0.6144, 0.625, 0.3167], ["P", 0.8856, 0.875, 0.3167], ["Ga", 0.0, 0.0, 0.2714], ["In", 0.25, 0.25, 0.2714], ["Ga", 0.0, 0.5, 0.2714], ["In", 0.25, 0.75, 0.2714], ["Ga", 0.5, 0.0, 0.2714], ["In", 0.75, 0.25, 0.2714], ["Ga", 0.5, 0.5, 0.2714], ["In", 0.75, 0.75, 0.2714], ["P", 0.1144, 0.375, 0.2262], ["P", 0.3856, 0.125, 0.2262], ["P", 0.1144, 0.875, 0.2262], ["P", 0.3856, 0.625, 0.2262], ["P", 0.6144, 0.375, 0.2262], ["P", 0.8856, 0.125, 0.2262], ["P", 0.6144, 0.875, 0.2262], ["P", 0.8856, 0.625, 0.2262], ["Ga", 0.0, 0.25, 0.181], ["In", 0.25, 0.0, 0.181], ["Ga", 0.0, 0.75, 0.181], ["In", 0.25, 0.5, 0.181], ["Ga", 0.5, 0.25, 0.181], ["In", 0.75, 0.0, 0.181], ["Ga", 0.5, 0.75, 0.181], ["In", 0.75, 0.5, 0.181], ["P", 0.1144, 0.125, 0.1357], ["P", 0.3856, 0.375, 0.1357], ["P", 0.1144, 0.625, 0.1357], ["P", 0.3856, 0.875, 0.1357], ["P", 0.6144, 0.125, 0.1357], ["P", 0.8856, 0.375, 0.1357], ["P", 0.6144, 0.625, 0.1357], ["P", 0.8856, 0.875, 0.1357], ["Ga", 0.998, 0.9996, 0.0897], ["In", 0.2469, 0.2557, 0.092], ["Ga", 0.997, 0.5073, 0.0887], ["In", 0.2456, 0.7547, 0.0877], ["Ga", 0.5034, 0.9952, 0.0924], ["In", 0.7486, 0.2527, 0.0904], ["Ga", 0.4997, 0.499, 0.0916], ["In", 0.7576, 0.748, 0.0874], ["P", 0.1306, 0.3996, 0.048], ["P", 0.3796, 0.1176, 0.0511], ["P", 0.1071, 0.8838, 0.0385], ["P", 0.3873, 0.6215, 0.047], ["P", 0.6124, 0.3764, 0.044], ["P", 0.8895, 0.1318, 0.0444], ["P", 0.631, 0.8936, 0.0457], ["P", 0.8886, 0.6263, 0.0347], ["Ga", 0.0164, 0.2669, 0.0102], ["In", 0.2236, 0.0429, 0.0003], ["Ga", 0.016, 0.751, 0.9864], ["In", 0.2688, 0.5044, 0.9904], ["Ga", 0.4847, 0.2471, 0.0074], ["In", 0.747, 0.0459, 0.991], ["Ga", 0.524, 0.7427, 0.0118], ["In", 0.7326, 0.5009, 0.9924], ["O", 0.1721, 0.1578, 0.8057], ["O", 0.3637, 0.3291, 0.9798], ["O", 0.4213, 0.8331, 0.9755], ["O", 0.9643, 0.88, 0.8438], ["O", 0.9225, 0.5689, 0.9126], ["Hf", 0.3103, 0.0197, 0.8777], ["O", 0.0663, 0.9622, 0.4978], ["O", 0.9739, 0.124, 0.6666], ["O", 0.9771, 0.7012, 0.5418], ["O", 0.3348, 0.0866, 0.7286], ["O", 0.8351, 0.89, 0.4651], ["Hf", 0.0642, 0.2611, 0.5498], ["O", 0.297, 0.8448, 0.9018], ["Hf", 0.3403, 0.4744, 0.6271], ["O", 0.7141, 0.3998, 0.6461], ["O", 0.1858, 0.8595, 0.5621], ["Hf", 0.7027, 0.6581, 0.8328], ["O", 0.6807, 0.0929, 0.5091], ["O", 0.5408, 0.4176, 0.6058], ["Hf", 0.9652, 0.7188, 0.8769], ["O", 0.8498, 0.0531, 0.9319], ["O", 0.3333, 0.4565, 0.5621], ["O", 0.2161, 0.9266, 0.8329], ["Hf", 0.5724, 0.2637, 0.6436], ["Ga", 0.3658, 0.7236, 0.764], ["O", 0.9912, 0.3743, 0.8188], ["Hf", 0.6377, 0.3676, 0.7775], ["O", 0.6107, 0.7677, 0.6472], ["O", 0.1652, 0.6853, 0.9716], ["O", 0.6135, 0.6454, 0.9758], ["O", 0.2121, 0.4642, 0.6693], ["O", 0.6166, 0.4399, 0.9315], ["O", 0.8928, 0.2689, 0.5218], ["Hf", 0.3194, 0.1735, 0.6129], ["O", 0.753, 0.0158, 0.8568], ["Ga", 0.808, 0.4539, 0.6896], ["O", 0.289, 0.3392, 0.7725], ["Ga", 0.0671, 0.0224, 0.6288], ["O", 0.1769, 0.2894, 0.6054], ["O", 0.7888, 0.0319, 0.7481], ["O", 0.4018, 0.1246, 0.8326], ["Ga", 0.8269, 0.6466, 0.5508], ["Hf", 0.0513, 0.2908, 0.656], ["O", 0.6609, 0.342, 0.5217], ["O", 0.0946, 0.0761, 0.5721], ["O", 0.1348, 0.1917, 0.9767], ["O", 0.9576, 0.1104, 0.8352], ["O", 0.1036, 0.4253, 0.5339], ["Hf", 0.505, 0.4095, 0.5419], ["Ga", 0.838, 0.1459, 0.8829], ["O", 0.1423, 0.6071, 0.477], ["Hf", 0.2399, 0.954, 0.7027], ["O", 0.101, 0.043, 0.7425], ["O", 0.7267, 0.7641, 0.7776], ["Hf", 0.0039, 0.8723, 0.5493], ["Hf", 0.9114, 0.4919, 0.7875], ["O", 0.8886, 0.6301, 0.8271], ["O", 0.5622, 0.8967, 0.5074], ["O", 0.3371, 0.0648, 0.9449], ["Hf", 0.5042, 0.9804, 0.9509], ["O", 0.3441, 0.6714, 0.513], ["O", 0.7213, 0.4914, 0.8126], ["O", 0.211, 0.0847, 0.6508], ["O", 0.4511, 0.2462, 0.5642], ["O", 0.1308, 0.2845, 0.7156], ["Ga", 0.5723, 0.3378, 0.8895], ["O", 0.5758, 0.1301, 0.9765], ["O", 0.7746, 0.7912, 0.8679], ["Hf", 0.779, 0.8713, 0.6149], ["O", 0.5178, 0.3746, 0.8314], ["Hf", 0.0685, 0.99, 0.806], ["Hf", 0.6449, 0.5687, 0.6223], ["Ga", 0.2202, 0.1835, 0.7487], ["Ga", 0.2544, 0.768, 0.85], ["Ga", 0.5374, 0.5862, 0.9272], ["O", 0.5571, 0.5899, 0.5638], ["O", 0.5416, 0.4307, 0.7342], ["O", 0.7998, 0.4012, 0.7455], ["Ga", 0.3025, 0.7422, 0.9468], ["O", 0.3914, 0.3069, 0.6486], ["O", 0.3232, 0.5742, 0.74], ["O", 0.1845, 0.1357, 0.8908], ["O", 0.1279, 0.6858, 0.8659], ["O", 0.3758, 0.7138, 0.8205], ["O", 0.9467, 0.2847, 0.6002], ["Ga", 0.4698, 0.5593, 0.7145], ["O", 0.5656, 0.6169, 0.4737], ["O", 0.6325, 0.2057, 0.6993], ["O", 0.4192, 0.278, 0.8973], ["O", 0.5825, 0.6355, 0.8752], ["O", 0.445, 0.8022, 0.5828], ["O", 0.9353, 0.807, 0.9365], ["O", 0.7827, 0.5014, 0.5735], ["Ga", 0.728, 0.9321, 0.5075], ["Hf", 0.3564, 0.2961, 0.8301], ["Hf", 0.0738, 0.2457, 0.8476], ["O", 0.8103, 0.8747, 0.6814], ["O", 0.4323, 0.101, 0.4993], ["O", 0.7763, 0.703, 0.6033], ["Hf", 0.5135, 0.7229, 0.5263], ["O", 0.3766, 0.5974, 0.9397], ["O", 0.3206, 0.9086, 0.4784], ["Hf", 0.208, 0.5654, 0.5389], ["O", 0.6687, 0.9135, 0.9469], ["O", 0.0785, 0.9073, 0.6778], ["O", 0.4682, 0.5696, 0.6563], ["O", 0.6291, 0.9593, 0.5943], ["Hf", 0.7896, 0.325, 0.5723], ["O", 0.6711, 0.203, 0.5937], ["O", 0.9445, 0.2736, 0.8955], ["O", 0.4957, 0.9943, 0.8884], ["O", 0.3282, 0.8669, 0.6514], ["O", 0.6795, 0.2184, 0.8756], ["O", 0.7188, 0.728, 0.5172], ["O", 0.1991, 0.1853, 0.5106], ["O", 0.6128, 0.9667, 0.7956], ["O", 0.3588, 0.0335, 0.5726], ["O", 0.8281, 0.9189, 0.5528], ["Hf", 0.241, 0.0117, 0.5245], ["Hf", 0.5862, 0.0849, 0.8406], ["Hf", 0.9447, 0.9816, 0.7093], ["O", 0.2182, 0.3449, 0.8665], ["Hf", 0.1904, 0.4542, 0.7319], ["O", 0.9517, 0.8979, 0.7669], ["Hf", 0.4997, 0.9103, 0.6364], ["O", 0.9568, 0.4213, 0.674], ["O", 0.4835, 0.0994, 0.6345], ["O", 0.5715, 0.9312, 0.6999], ["O", 0.2681, 0.8309, 0.7435], ["O", 0.2387, 0.6314, 0.5993], ["Ga", 0.2891, 0.7866, 0.5998], ["Hf", 0.6217, 0.0692, 0.7376], ["O", 0.6084, 0.1935, 0.787], ["Hf", 0.8021, 0.9118, 0.8041], ["Hf", 0.5436, 0.0953, 0.5538], ["Ga", 0.8015, 0.9018, 0.9123], ["O", 0.7252, 0.603, 0.6878], ["O", 0.9063, 0.3708, 0.9804], ["O", 0.4179, 0.4004, 0.4825], ["O", 0.9597, 0.9045, 0.6113], ["Hf", 0.9847, 0.4195, 0.9285], ["O", 0.5173, 0.7038, 0.7363], ["O", 0.1553, 0.4141, 0.9435], ["Hf", 0.6708, 0.7685, 0.7088], ["Hf", 0.2607, 0.2682, 0.9306], ["O", 0.0485, 0.533, 0.7528]]}, "definitions": "The barrier for holes is the channel's valence edge less the insulator's, and that for electrons is the insulator's conduction edge less the channel's. By our own rule, the glass's valence edge passes over one filled level for every 20 anions, which in oxides usually puts it 0.2 to 0.7 eV under the highest, and with nitrogen can put it further. Its conduction edge passes over up to as many empty levels that are spread over fewer than ten atoms.", "run_times": ["r²SCAN and HSE06 on the channel's crystal in our DFT code (8 atoms): 85 s on 16 vCPUs (Intel Xeon).", "melt, quench and vibrations of the glass with PET-MAD, 6 runs (114 atoms): 1,248 to 3,515 s each on 4 vCPUs (AMD EPYC, Intel Xeon).", "r²SCAN relaxation of the glass in our DFT code, 6 runs (114 atoms): 141 to 385 s each on 16 vCPUs (AMD EPYC).", "levels of the glass in our DFT code, once with HSE06 and twice with dielectric-dependent PBE0, 6 runs (114 atoms): 635 to 1,113 s each on 16 vCPUs (AMD EPYC, Intel Xeon).", "melt and quench of the insulator on the channel with PET-MAD, 10 runs (234 atoms): 685 to 1,443 s each on 16 vCPUs (AMD EPYC, Intel Xeon).", "r²SCAN relaxation of the stack in our DFT code, 10 runs (234 atoms): 207 to 886 s each on 16 vCPUs (AMD EPYC, Intel Xeon)."]}